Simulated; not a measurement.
{"formula": "C12H14N2O3S", "space_group": "P-1", "property": "band gap", "method": {"name": "HSE06, without phonons or spin–orbit coupling, but for the values that name the coupling", "program": "dft", "known_error": "In our tests on crystals of molecules or rare-gas atoms, HSE06's gap was 2 to 4.6 eV narrower than our G₀W₀'s and 3.8 narrower than one measured band gap, though 0.3 above one edge of absorption."}, "notes": ["HSE06's band edges were sought on its k-mesh, at points where the ground state's bands lie at or near their edges, and where its own levels pointed to a narrower gap. So a place that symmetry doesn't fix is usually taken from those bands, and is only rough.", "Coordinates of k are in the reciprocal axes of the conventional cell."], "structure": {"cell": {"a": 8.128, "b": 8.399, "c": 8.774, "alpha": 81.65, "beta": 84.99, "gamma": 81.73}, "sites": [["C", "2i", 0.0142, 0.1886, 0.0675], ["C", "2i", 0.0373, 0.7954, 0.448], ["C", "2i", 0.1379, 0.2927, 0.1024], ["C", "2i", 0.1885, 0.8527, 0.4892], ["C", "2i", 0.2074, 0.6959, 0.4187], ["C", "2i", 0.2429, 0.4643, 0.6529], ["C", "2i", 0.2581, 0.5324, 0.4998], ["C", "2i", 0.2733, 0.6899, 0.257], ["C", "2i", 0.3098, 0.3024, 0.6922], ["C", "2i", 0.3404, 0.4394, 0.3891], ["C", "2i", 0.3882, 0.2106, 0.5799], ["C", "2i", 0.405, 0.2778, 0.4253], ["H", "2i", 0.0221, 0.1443, 0.6545], ["H", "2i", 0.0111, 0.0801, 0.1521], ["H", "2i", 0.0441, 0.2615, 0.4627], ["H", "2i", 0.0404, 0.1523, 0.9525], ["H", "2i", 0.1082, 0.3322, 0.2158], ["H", "2i", 0.1416, 0.4004, 0.0166], ["H", "2i", 0.1843, 0.5357, 0.7412], ["H", "2i", 0.2159, 0.8387, 0.6095], ["H", "2i", 0.2341, 0.9543, 0.4153], ["H", "2i", 0.2616, 0.2221, 0.1019], ["H", "2i", 0.3021, 0.2461, 0.8112], ["H", "2i", 0.4101, 0.5008, 0.1494], ["H", "2i", 0.4374, 0.0849, 0.6148], ["H", "2i", 0.4677, 0.2087, 0.3369], ["O", "2i", 0.1507, 0.7148, 0.9264], ["O", "2i", 0.2999, 0.9541, 0.8853], ["O", "2i", 0.4438, 0.6762, 0.9483], ["N", "2i", 0.2564, 0.8179, 0.1507], ["N", "2i", 0.3454, 0.5371, 0.2456], ["S", "2i", 0.3015, 0.7961, 0.9732]], "relaxed_in": "r²SCAN+rVV10", "starting_structure": "a measured one from the Crystallography Open Database"}, "values": {"band_gap_eV": 4.2, "gap_type": "direct", "valence_top_at": "near k = (0.2, −0.38, 0.15)", "conduction_bottom_at": "near k = (0.2, −0.38, 0.15)", "least_direct_gap_eV": 4.2, "band_gap_with_spin_orbit_eV": 4.2}, "ground_state": {"method": "r²SCAN+rVV10", "program": "dft", "energy_above_hull_meV_per_atom": 225, "band_gap_eV": 3.43, "magnetic_order": "none"}, "notes_on_the_results": {"notes": ["Spin–orbit coupling doesn't change the gap in r²SCAN on this structure, and so is taken not to change HSE06's.", "The remaining notes are on the crystal's structure and ground state.", "Its volume ends 7% smaller than in the measured structure from which it began. The calculation leaves out thermal and zero-point expansion."]}, "run_times": {"this_property": ["HSE06 single point with band energies (64 atoms, 12 k-points, bands at 9 k-points): 66 s on 16 vCPUs (Intel Xeon).", "r²SCAN single point, 2 runs (64 atoms): 20 s (3×3×3 k-mesh) and 24 s (80 k-points) on 16 vCPUs (Intel Xeon).", "r²SCAN single point with band energies, 3 runs (64 atoms, 3×3×3 k-mesh): from 35 s (bands at 52 k-points) to 39 s (bands at 79 k-points) on 16 vCPUs (Intel Xeon), summing to 1.8 min.", "r²SCAN+SOC single point with band energies (64 atoms, 3×3×3 k-mesh, with a search for the band edges over many further k-points): 40 s on 16 vCPUs (Intel Xeon).", "Together these used 69 vCPU-minutes.", "Of these, the runs added for a study of the band edges with spin–orbit coupling (methods run: r²SCAN, r²SCAN+SOC) used 51 vCPU-minutes.", "A calculation may also rest on runs that weren't added for it."]}}